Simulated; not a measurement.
{"formula": "CsMgAlH6", "space_group": "Imma", "property": "electric field gradients and quadrupole couplings", "method": {"name": "r²SCAN", "program": "dft", "known_error": "In our tests on 74 crystals, 83 quadrupole couplings of various elements lay typically 10% from the measured ones, and within 25% four times in five, though small ones can be far off."}, "notes": ["The gradients are for atoms at rest. Vzz is the tensor's principal value of largest size. A coupling is the size of eQVzz/h, for the isotope's tabulated quadrupole moment Q (Stone, IAEA, INDC(NDS)-0833, 2021). A site's number counts its element's sites in the structure's order.", "Our tests had no ²H.", "The remaining notes are on the crystal's structure and ground state.", "The gap in r²SCAN is typically 20 to 30% too narrow, by our tests."], "structure": {"cell": {"a": 6.769, "b": 6.963, "c": 9.686}, "sites": [["Cs", "4e", 0, 0.25, 0.6161], ["Mg", "4a", 0, 0, 0], ["Al", "4c", 0.25, 0.25, 0.25], ["H", "4e", 0, 0.25, 0.3013], ["H", "4e", 0, 0.25, 0.9212], ["H", "16j", 0.209, 0.074, 0.1289]], "relaxed_in": "r²SCAN", "starting_structure": "a guess, made by putting other elements into another crystal's structure, and relaxing or resizing it with learned potentials"}, "values": {"sites": {"Cs": {"Vzz_1e21_V_per_m2": 0.96, "asymmetry": 0.2, "isotope": "133Cs", "quadrupole_coupling_size_MHz": 0.079, "highest_NQR_line_MHz": 0.017}, "Mg": {"Vzz_1e21_V_per_m2": -1.31, "asymmetry": 0.1, "isotope": "25Mg", "quadrupole_coupling_size_MHz": 6.32, "highest_NQR_line_MHz": 1.89}, "Al": {"Vzz_1e21_V_per_m2": 1.84, "asymmetry": 0.01, "Vzz_axis": "towards a neighbouring H", "isotope": "27Al", "quadrupole_coupling_size_MHz": 6.53, "highest_NQR_line_MHz": 1.96}, "H1": {"Vzz_1e21_V_per_m2": 1.1, "asymmetry": 0.16, "isotope": "2H", "quadrupole_coupling_size_MHz": 0.076, "highest_NQR_line_MHz": 0.06}, "H2": {"Vzz_1e21_V_per_m2": 0.58, "asymmetry": 0.38, "isotope": "2H", "quadrupole_coupling_size_MHz": 0.04, "highest_NQR_line_MHz": 0.034}, "H3": {"Vzz_1e21_V_per_m2": 0.85, "asymmetry": 0.24, "isotope": "2H", "quadrupole_coupling_size_MHz": 0.059, "highest_NQR_line_MHz": 0.048}}}, "ground_state": {"method": "r²SCAN", "program": "dft", "energy_above_hull_meV_per_atom": 0, "magnetic_order": "none"}, "notes_on_the_results": {"notes": ["Among the atoms of Al, Vzz lies along 2 different directions.", "By Löwdin's projections, Al's p orbital along the axis of Vzz holds 0.54 electrons, and the two across it 0.67 each on average. These counts move charge from anions to cations, so they compare only between sites with like neighbours, and to about 0.03 electron. In our tests an imbalance of under 0.2 electron followed the gradient poorly."]}, "run_times": {"this_property": ["r²SCAN single point with electric field gradients (18 atoms, 192 k-points): 10 s on 4 vCPUs (Intel Xeon).", "r²SCAN single point (18 atoms, 192 k-points): 14 s on 4 vCPUs (Intel Xeon).", "Together these used 96 vCPU-seconds."]}}